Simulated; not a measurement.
{"formula": "Sr2NdCu2NbO8", "space_group": "I4/mcm", "property": "magnetic ground state among collinear orders", "method": {"name": "r²SCAN+U (U = 3 eV on Cu)", "program": "our DFT code", "known_error": "It can choose the wrong order, or give one to a crystal that really has none, and on three antiferromagnets of divalent Cu in our tests, r²SCAN with a U made the strongest coupling 1.3 to 1.9 times the measured one. Its competing phases and elements may have used one too. Put on one zero, their energies agreed within 0.13 meV per atom in nine of ten, but about one magnetic run in fifty ended in another state."}, "notes": ["The moments are spins alone, and a site's is that within a sphere whose radius is about 0.4 of its atom's shortest bond.", "Nd is calculated as trivalent, with its 4f electrons held in the core, so their moment and levels are left out. Its PAW file is pslibrary's, regenerated with an added f projector that was set by agreement with VASP.", "In our tests on ten oxides and oxychlorides of divalent Cu, the gap in r²SCAN with a U missed measured ones by 0.4 eV on average, and was from 1.0 too narrow to 0.4 too wide."], "caution": "Some of these results are doubtful; see the notes after them.", "structure": {"cell": {"a": 5.496, "c": 23.461}, "sites": [["Sr", "8g", 0, 0.5, 0.099], ["Nd", "4b", 0, 0.5, 0.25], ["Cu", "8f", 0, 0, 0.1769], ["Nb", "4c", 0, 0, 0], ["O", "8f", 0, 0, 0.0829], ["O", "8h", 0.1858, 0.6858, 0], ["O", "16l", 0.2483, 0.7483, 0.3157]], "relaxed_in": "r²SCAN+U (U = 3 eV on Cu)", "starting_structure": "a calculated one from the Open Quantum Materials Database"}, "values": {"magnetic_order_without_4f_moments": "antiferromagnetic", "kind_of_order_is_decided_in_this_method": true, "net_moment_without_4f_moments_μB_per_formula_unit": 0.0, "site_moments_without_4f_moments_μB": {"Cu": [0.6, -0.6]}, "list_of_orders": [{"order": "the ground state's order (spins opposed in all of the Cu–Cu pairs at 3.43 Å, all at 3.89 Å and none at 8.30 Å)", "energy_meV_per_magnetic_atom": -172}, {"order": "spins opposed in none of the Cu–Cu pairs at 3.43 Å, all at 3.89 Å and all at 8.30 Å", "energy_meV_per_magnetic_atom": -168}, {"order": "spins opposed in none of the Cu–Cu pairs at 3.43 Å, all at 3.89 Å and none at 8.30 Å", "energy_meV_per_magnetic_atom": -168}, {"order": "spins opposed in none of the Cu–Cu pairs at 3.43 Å, half at 3.89 Å and none at 8.30 Å", "energy_meV_per_magnetic_atom": -85}, {"order": "parallel spins (0.4 μB on Cu)", "energy_meV_per_magnetic_atom": 0}]}, "ground_state": {"method": "r²SCAN+U", "program": "our DFT code", "energy_above_hull_meV_per_atom": 0}, "notes_on_the_results": {"notes": ["By their coarse meshes of k-points, the list's energies can be several meV off.", "Spins are opposed in all of the Cu–Cu pairs at 3.43 Å and in all at 3.89 Å. The pairs that O bridges at over 140° are Cu–O–Cu at 3.89 Å (170°), all opposed.", "This is the lowest state found from 14 collinear starts. The list's distances and energies, per Cu, are from rougher runs with fewer k-points, on the structure relaxed from parallel spins. With the full k-points, and relaxed only where that promised a gain, this state lies 174 meV per Cu below parallel spins. Relaxing this order promised next to no gain, so its structure is the one to which the parallel start relaxed. The list leaves out further states, from −2.9 up. In the list, the state at 0 is a metal.", "The electrons with a U may settle in several states, and this is the lowest that a search found in this cell."]}}